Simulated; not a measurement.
{"formula": "MgS", "space_group": "P6_3mc", "property": "band gap", "method": {"name": "HSE06, without phonons or spin–orbit coupling, but for the values that name the coupling", "program": "dft", "known_error": "In our tests on crystals other than halides to which it gave 4 to 6 eV, HSE06 missed 14 measured band gaps by 0.4 eV on average, nearly always too narrow, and 28 edges of absorption by as much, either way."}, "values": {"band_gap_eV": 4.53, "gap_type": "direct", "valence_top_at": "Γ", "conduction_bottom_at": "Γ", "least_direct_gap_eV": 4.53, "band_gap_with_spin_orbit_eV": 4.52}, "structure": {"cell": {"a": 4.015, "c": 13.002}, "sites": [["Mg", "2a", 0, 0, 0], ["Mg", "2b", "1/3", "2/3", 0.2491], ["S", "2a", 0, 0, 0.311], ["S", "2b", "1/3", "2/3", 0.0607]], "relaxed_in": "r²SCAN", "starting_structure": "a calculated one from the Alexandria database"}, "ground_state": {"method": "r²SCAN", "program": "dft", "energy_above_hull_meV_per_atom": 27, "band_gap_eV": 4.14, "magnetic_order": "none"}, "notes_on_the_results": {"notes": ["The gap with spin–orbit coupling is HSE06's, less the 0.01 eV that the coupling takes from the gap in r²SCAN on this structure.", "The remaining notes are on the crystal's structure and ground state.", "The crystal lies 27 meV per atom above another structure of this formula, a measured one (COD 9008672) in space group Fm-3m."]}, "run_times": {"this_property": ["HSE06 single point with band energies (8 atoms, 50 k-points, bands at 3 k-points): 12 s on 16 vCPUs (AMD EPYC).", "r²SCAN+SOC single point with band energies (8 atoms, 72 k-points, with a search for the band edges over many further k-points): 14 s on 16 vCPUs (AMD EPYC).", "Together these used 6.9 vCPU-minutes.", "Of these, the runs added for a study of the band edges with spin–orbit coupling (methods run: r²SCAN+SOC) used 3.7 vCPU-minutes.", "A calculation may also rest on runs that weren't added for it."]}}